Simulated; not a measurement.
{"formula": "La2O2(O2)", "space_group": "Amm2", "property": "Bader charges", "method": {"name": "r²SCAN, with Bader's analysis of the density", "program": "our DFT code", "known_error": "In our tests on over 100 crystals, our DFT code's and VASP's mean charges of an element differed by 0.01 e in the median, and by about 0.3 e at most, in perchlorates, where our DFT code's match a calculation with all the electrons."}, "notes": ["Sites are numbered by element in the order of the structure's list, and are given only where an element's atoms differ by 0.05 e or more.", "A Bader charge is not an oxidation state: in a salt it's usually smaller, and in an alloy it also counts how the atoms share the space.", "Our own script averages the atoms' charges, and gives any maximum of the density on a bond between two like atoms of a non-metal or metalloid to those atoms.", "The remaining notes are on the crystal's structure and ground state.", "The gap in r²SCAN is typically 20 to 30% too narrow, by our tests."], "structure": {"cell": {"a": 4.305, "b": 3.748, "c": 11.523}, "sites": [["La", "2a", 0, 0, 0], ["La", "2b", 0.5, 0, 0.2851], ["O", "2a", 0, 0, 0.3729], ["O", "2b", 0.5, 0, 0.9111], ["O", "4c", 0.1735, 0, 0.6491]], "relaxed_in": "r²SCAN", "starting_structure": "a calculated one from the Alexandria database"}, "values": {"mean_charges_e": {"La": 2.11, "O": -1.06}, "charges_of_unlike_sites_e": {"O1": -1.34, "O2": -1.35, "O3": -0.77}, "mean_basin_volumes_Å3": {"La": 18.7, "O": 13.9}}, "ground_state": {"method": "r²SCAN", "program": "our DFT code", "energy_above_hull_meV_per_atom": 69, "magnetic_order": "none"}, "notes_on_the_results": {"notes": ["The remaining notes are on the crystal's structure and ground state.", "The crystal lies 69 meV per atom above another structure of this formula, one built by analogy with a form of NdO₂, in space group C2/m."]}, "run_times": {"this_property": ["Our DFT code, r²SCAN single point with Bader charges (6 atoms, 400 k-points): 13 s on 4 vCPUs (AMD EPYC)."]}}